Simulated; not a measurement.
{"property": "binding energies and charge levels of a defect pair", "host": "4H-SiC", "formula": "SiC", "space_group": "P6_3mc", "defect": "B on a site of Si next to Be on a site of Si", "symbol": "B_Si–Be_Si", "method": "The defects' values and the gaps are calculated by DFT, and not measured. The main ones are the hybrid HSE06's, with r²SCAN's beside them where those were obtained. The program is the DFT code, a plane-wave PAW code, at 420 eV, with one mean-value k-point in each supercell. In every functional the cell is held at r²SCAN's lattice, and the host's sites and the distances between them are r²SCAN's. At each charge r²SCAN relaxed many starts in the small cell (sites, bonds made or broken, spins and random moves), and the best of those in the main cell. HSE06 then relaxed the best few at the charges that might be stable, with further starts where a carrier might settle on one atom. In the main cell the lowest states' energies add r²SCAN's change from that k-point to a 2×2×2 mesh. Charged cells have Kumagai and Oba's correction (Phys. Rev. B 89, 195205), by our own code, with the static permittivity. Band edges are the perfect crystal's in the same functional, a hybrid's from a coarse mesh plus r²SCAN's change to a fine one, and they aren't shifted to the measured gap. As a check of the size, r²SCAN's lowest structures were relaxed again in the large cell. There is no spin–orbit coupling, dispersion term or vibrational energy. Each run's spin is collinear and fixed. Open shells with no net spin were tried only on dangling bonds in a covalent crystal, or where some moments had turned over by themselves. Holes on separate anions were mostly tried only with parallel spins, so their net spin is undecided.", "known_error": "Against 60 measured levels of pairs, most of them in Si and none a deep one in an oxide, this method's HSE06 missed by 0.09 eV on average and by at most 0.42, so close levels or spins may be in the wrong order, and 14 of the 60 came out metastable or at or beyond a band's edge. Against 18 measured binding energies HSE06 missed by 0.21 eV on average and by at most 0.74, nearly always binding too strongly. Other functionals' values weren't checked against measurements. Levels in wide-gap oxides and nitrides are probably less sure, since they move with the share of exact exchange. The large cell moved about 95% of r²SCAN's levels and bindings by 0.09 eV or less, though it tends to move a layered host's further. Searching 61 defects again, with three times the random moves, found a lower state in HSE06 for 5 of them, by 0.2 to 0.5 eV, and at 7 of 183 stable charges.", "definitions": "The two parts are nearest neighbours of their kinds of site, and an interstitial lies beside its partner or on an atom beside it. A binding energy is the separate parts' energy less the pair's, so it's positive where they attract. At a fixed charge the parts share it in the cheapest way that their counted states allow, which may leave a hole (h⁺) or an electron (e⁻) to the crystal. At a given Fermi level each has its own stable charge, and electrons come and go at that level. A neutral defect is the lowest of its neutral state and its charged ones with their carriers given to the crystal, at the band's edge or self-trapped. Each charge has the lowest sites, shape and spin that were found for it, so a level may join states on unlike sites. Levels are thermodynamic. Stable charges, structures and unlabelled values are HSE06's. A level at or just beyond an edge is of a localised state, and may lie inside the real gap, above all where HSE06's is too narrow. Another functional's values are for the same charges, from its own valence band, and may lie outside its own gap. They're left out where no such state was obtained in it, or its lowest isn't counted. A state isn't counted if a carrier has over 30% of its weight spread on the far half of the atoms, so shallow, hydrogen-like levels are missing, and such a donor or acceptor shows as charged across the gap. Nor is one in which the host breaks down at an extreme charge, by joining its anions with more holes than the parts bring or by further atoms leaving their sites, though most that have a milder charge's shape do count, as do most pairs with v_O at +2. Such states weren't searched in full. A state's energy is its cell's less the perfect cell's, with its electrons exchanged at the valence band's top and no reservoir for its atoms. Its nearest atoms are in Å from its middle. An atom's moment is the spin in its share of the cell, which can be a neighbour's dangling bond's. A small v is a vacancy.", "notes_with_values_in_HSE06_unless_they_name_another_method": ["Some of these results are doubtful; see the notes after them."], "band_gap_eV": {"HSE06": 3.14, "r2SCAN": 2.6}, "binding_energies": {"at_fixed_charge": [{"reaction": "B_Si(0) + Be_Si(0) → B_Si–Be_Si(0)", "binding_eV": {"HSE06": 0.67}}, {"reaction": "B_Si(-1) + Be_Si(0) → B_Si–Be_Si(-1)", "binding_eV": {"HSE06": 0.75, "r2SCAN": 0.56, "r2SCAN_in_the_large_cell": 0.55}}, {"reaction": "B_Si(-1) + Be_Si(-1) → B_Si–Be_Si(-2)", "binding_eV": {"HSE06": -0.11, "r2SCAN": -0.13, "r2SCAN_in_the_large_cell": -0.12}}, {"reaction": "B_Si(-1) + Be_Si(-2) → B_Si–Be_Si(-3)", "binding_eV": {"HSE06": -1.0, "r2SCAN": -0.99, "r2SCAN_in_the_large_cell": -0.98}}], "by_fermi_level_in_HSE06": [{"fermi_level": "the valence band's top", "reaction": "B_Si(0) + Be_Si(0) → B_Si–Be_Si(0)", "binding_eV": {"HSE06": 0.67}}, {"fermi_level": "mid-gap", "reaction": "B_Si(-1) + Be_Si(-2) → B_Si–Be_Si(-2) + e⁻", "binding_eV": {"HSE06": -0.55}}, {"fermi_level": "the conduction band's bottom", "reaction": "B_Si(-1) + Be_Si(-2) → B_Si–Be_Si(-3)", "binding_eV": {"HSE06": -1.0}}], "between_neutral_defects_in_HSE06": {"binding_eV": {"HSE06": 0.67}, "with_their_carriers_in_the_crystal": []}}, "stable_charges_in_HSE06": [0, -1, -2, -3], "charge_transition_levels": [{"transition": "(0/-1)", "above_valence_band_eV": {"HSE06": 0.22, "r2SCAN": 0.09}, "below_conduction_band_in_HSE06_eV": 2.92}, {"transition": "(-1/-2)", "above_valence_band_eV": {"HSE06": 1.2, "r2SCAN": 0.85, "r2SCAN_in_the_large_cell": 0.84}, "below_conduction_band_in_HSE06_eV": 1.94}, {"transition": "(-2/-3)", "above_valence_band_eV": {"HSE06": 2.02, "r2SCAN": 1.68, "r2SCAN_in_the_large_cell": 1.67}, "below_conduction_band_in_HSE06_eV": 1.12}], "parts_alone": {"B_Si": {"stable_charges_in_HSE06": [0, -1], "charge_transition_levels": [{"transition": "(0/-1)", "above_valence_band_eV": {"HSE06": 0.29}, "below_conduction_band_in_HSE06_eV": 2.85}], "levels_at_or_just_beyond_an_edge_in_HSE06": [{"transition": "(+1/0)", "above_valence_band_eV": {"HSE06": -0.08}, "below_conduction_band_in_HSE06_eV": 3.22}]}, "Be_Si": {"stable_charges_in_HSE06": [0, -1, -2], "charge_transition_levels": [{"transition": "(0/-1)", "above_valence_band_eV": {"HSE06": 0.35, "r2SCAN": 0.15, "r2SCAN_in_the_large_cell": 0.17}, "below_conduction_band_in_HSE06_eV": 2.79}, {"transition": "(-1/-2)", "above_valence_band_eV": {"HSE06": 1.13, "r2SCAN": 0.82, "r2SCAN_in_the_large_cell": 0.81}, "below_conduction_band_in_HSE06_eV": 2.01}]}}, "states": [{"method": "HSE06, with r²SCAN's change to the finer mesh in its energy", "charge": 2, "stable_for_fermi_levels_eV": null, "net_spin_μB": 1, "structure": "One C lies 0.94 Å from a 4-fold site of Si, with 1 B at 1.48 Å, 1 C at 1.50 Å and 1 Si at 2.17 Å. One B lies 0.56 Å from a 4-fold site of Si, with 3 C at 1.48 to 1.63 Å. One Be lies 0.41 Å from a 4-fold site of Si, with 3 C at 1.75 to 1.91 Å. A 4-fold site of C is empty, 1.54 Å from the C, 2.18 Å from the B and 2.28 Å from the Be. Its largest moments, in μB, are 0.30 on C and 0.12 on C.", "energy_eV": {"HSE06": 1031.012}, "of_which_Kumagai_Oba_correction_eV": 0.326}, {"method": "HSE06", "charge": 1, "stable_for_fermi_levels_eV": null, "net_spin_μB": 0, "structure": "One B lies on a 4-fold site of Si, with 4 C at 1.60 to 1.89 Å. One Be lies 0.37 Å from a 4-fold site of Si, with 3 C at 1.74 to 1.85 Å. Those two atoms are 3.34 Å apart.", "energy_eV": {"HSE06": 1030.538}, "of_which_Kumagai_Oba_correction_eV": -0.048}, {"method": "HSE06, with r²SCAN's change to the finer mesh in its energy", "charge": 0, "stable_for_fermi_levels_eV": [0.0, 0.22], "net_spin_μB": 1, "structure": "One B lies on a 4-fold site of Si, with 4 C at 1.59 to 1.95 Å. One Be lies 0.37 Å from a 4-fold site of Si, with 3 C at 1.74 to 1.94 Å. Those two atoms are 3.33 Å apart. Its largest moments, in μB, are 0.34 on C.", "energy_eV": {"HSE06": 1030.503}, "of_which_Kumagai_Oba_correction_eV": 0, "nearest_atoms": ["B 0.83 1.44 -0.05", "Be -0.83 -1.44 0.05", "C -0.54 1.10 -0.78", "C 2.22 0.71 -0.71", "C 0.79 1.54 1.65", "C -0.74 -1.13 1.76", "C -2.28 -2.02 -0.77", "C 0.81 -2.04 -0.78", "C 0.72 3.25 -0.77"], "next_state_found": {"method": "HSE06, with r²SCAN's change to the finer mesh in its energy", "higher_by_eV": {"HSE06": 0.07}, "net_spin_μB": 1, "structure": "One B lies on a 4-fold site of Si, with 4 C at 1.58 to 2.00 Å. One Be lies 0.44 Å from a 4-fold site of Si, with 3 C at 1.75 to 1.94 Å. Those two atoms are 3.38 Å apart. Its largest moments, in μB, are 0.32 on C."}}, {"method": "HSE06, with r²SCAN's change to the finer mesh in its energy", "charge": -1, "stable_for_fermi_levels_eV": [0.22, 1.2], "net_spin_μB": 0, "structure": "One B lies on a 4-fold site of Si, with 4 C at 1.60 to 1.93 Å. One Be lies 0.38 Å from a 4-fold site of Si, with 3 C at 1.79 to 1.80 Å. Those two atoms are 3.33 Å apart.", "energy_eV": {"HSE06": 1030.726}, "of_which_Kumagai_Oba_correction_eV": 0.296, "nearest_atoms": ["B 1.66 -0.04 -0.03", "Be -1.66 0.04 0.03", "C 0.67 -1.06 -0.75", "C 1.72 1.53 -0.68", "C 1.72 -0.12 1.68", "C -1.36 1.63 -0.73", "C -1.37 -0.13 1.79", "C -2.90 -1.02 -0.72", "C 3.16 -1.03 -0.73"], "next_state_found": {"method": "HSE06, with r²SCAN's change to the finer mesh in its energy", "higher_by_eV": {"HSE06": 0.06}, "net_spin_μB": 0, "structure": "One Be lies 0.38 Å from a 4-fold site of Si, with 3 C at 1.79 to 1.80 Å. One B lies on a 4-fold site of Si, with 4 C at 1.60 to 1.92 Å. Those two atoms are 3.33 Å apart."}}, {"method": "HSE06, with r²SCAN's change to the finer mesh in its energy", "charge": -2, "stable_for_fermi_levels_eV": [1.2, 2.02], "net_spin_μB": 1, "structure": "One B lies on a 4-fold site of Si, with 4 C at 1.67 to 1.79 Å. One Be lies on a 4-fold site of Si, with 4 C at 1.82 to 2.35 Å. Those two atoms are 3.27 Å apart. Its largest moments, in μB, are 0.60 on C.", "energy_eV": {"HSE06": 1031.929}, "of_which_Kumagai_Oba_correction_eV": 0.913, "nearest_atoms": ["B 1.63 -0.05 -0.04", "Be -1.63 0.05 0.04", "C 0.37 -0.95 -0.67", "C 1.63 1.60 -0.63", "C 1.63 -0.06 1.73", "C 3.09 -0.90 -0.64", "C -1.45 1.71 -0.68", "C -1.46 -0.06 1.85", "C -2.99 -0.95 -0.67"], "next_state_found": {"method": "HSE06, with r²SCAN's change to the finer mesh in its energy", "higher_by_eV": {"HSE06": 0.05}, "net_spin_μB": 1, "structure": "One Be lies on a 4-fold site of Si, with 4 C at 1.82 to 2.35 Å. One B lies on a 4-fold site of Si, with 4 C at 1.67 to 1.79 Å. Those two atoms are 3.27 Å apart. Its largest moments, in μB, are 0.60 on C."}}, {"method": "HSE06, with r²SCAN's change to the finer mesh in its energy", "charge": -3, "stable_for_fermi_levels_eV": [2.02, 3.14], "net_spin_μB": 0, "structure": "One B lies on a 4-fold site of Si, with 4 C at 1.70 to 1.79 Å. One Be lies on a 4-fold site of Si, with 4 C at 1.90 to 1.94 Å. Those two atoms are 3.00 Å apart.", "energy_eV": {"HSE06": 1033.951}, "of_which_Kumagai_Oba_correction_eV": 1.878, "nearest_atoms": ["B 0.74 1.31 -0.01", "Be -0.74 -1.31 0.01", "C -0.65 0.51 -0.57", "C 2.21 0.48 -0.58", "C 0.77 3.00 -0.58", "C 0.77 1.32 1.78", "C 0.78 -2.25 -0.63", "C -0.77 -1.35 1.92", "C -2.32 -2.24 -0.62"], "next_state_found": {"method": "HSE06, with r²SCAN's change to the finer mesh in its energy", "higher_by_eV": {"HSE06": 0.05}, "net_spin_μB": 0, "structure": "One B lies on a 4-fold site of Si, with 4 C at 1.70 to 1.79 Å. One Be lies on a 4-fold site of Si, with 4 C at 1.88 to 1.93 Å. Those two atoms are 3.01 Å apart."}}], "search": {"charges_tried": [-5, -4, -3, -2, -1, 0, 1, 2, 3], "r2SCAN_relaxations_in_the_small_cell": 472, "r2SCAN_relaxations_in_the_main_cell": 55, "HSE06_relaxations": 27}, "host_crystal": {"lattice": "relaxed in r²SCAN", "primitive_cell_Å": ["3.0775 0.0000 0.0000", "-1.5388 2.6652 0.0000", "0.0000 0.0000 10.0765"], "atoms_Å": ["Si 0.0000 0.0000 10.0762", "Si 0.0000 0.0000 5.0380", "Si 0.0000 1.7768 2.5194", "Si 1.5388 0.8884 7.5577", "C 0.0000 0.0000 1.8885", "C 0.0000 0.0000 6.9268", "C 0.0000 1.7768 4.4143", "C 1.5388 0.8884 9.4526"], "static_permittivity_in_r2SCAN_xx_yy_zz": [9.7, 9.7, 10.4], "supercells": {"small": {"atoms": 96, "nearest_image_Å": 10.7}, "main": {"atoms": 160, "nearest_image_Å": 12.3, "matrix": [[0, 4, 0], [2, -1, -1], [-5, -2, 0]], "k_point": [0.188, 0.145, 0.25]}, "large": {"atoms": 320, "nearest_image_Å": 15.9}}}, "notes_on_the_results": {"notes_with_values_in_HSE06_unless_they_name_another_method": ["Be_Si(0) has another spin within 0.1 eV, so its spin is undecided."]}, "run_times": ["search of many r²SCAN relaxations, four at a time, in the small cell, 13 runs (96 atoms): 507 to 1,848 s each on 16 vCPUs (AMD EPYC).", "r²SCAN relaxation, in the main cell, 56 runs: 23 to 118 s each on 8 vCPUs (AMD EPYC, Intel Xeon).", "HSE06 band edges, in the primitive cell (8 atoms): 8 s on 32 vCPUs (AMD EPYC).", "r²SCAN band edges, in the primitive cell, 2 runs (8 atoms): 6 to 10 s each on 32 vCPUs (AMD EPYC).", "HSE06 relaxation, in the main cell, 28 runs: 5 to 13 s each on one H100.", "r²SCAN single point, in the main cell on 2×2×2 k-points, 34 runs: 21 to 95 s each on 16 vCPUs (AMD EPYC, Intel Xeon).", "r²SCAN single point, in the main cell, 16 runs: 22 to 49 s each on 8 vCPUs (AMD EPYC).", "r²SCAN relaxation, in the large cell: 31 s on 32 vCPUs (AMD EPYC).", "r²SCAN relaxation, in the large cell, 5 runs: 5 to 7 s each on one H100."]}